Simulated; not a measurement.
{"formula": "Sc3Pt", "space_group": "Cmcm", "property": "Bader charges", "method": {"name": "r²SCAN, with Bader's analysis of the density", "program": "our DFT code", "known_error": "In our tests on over 100 crystals, our DFT code's and VASP's mean charges of an element differed by 0.01 e in the median, and by about 0.3 e at most, in perchlorates, where our DFT code's match a calculation with all the electrons."}, "notes": ["Sites are numbered by element in the order of the structure's list, and are given only where an element's atoms differ by 0.05 e or more.", "A Bader charge is not an oxidation state: in a salt it's usually smaller, and in an alloy it also counts how the atoms share the space.", "Our own script averages the atoms' charges, and gives any maximum of the density on a bond between two like atoms of a non-metal or metalloid to those atoms.", "Electrons between the atoms, as in an electride, count as an atom's unless the density has a maximum there.", "The values leave out spin–orbit coupling."], "caution": "The crystal's structure or ground state is in some doubt; see the notes after the results.", "values": {"mean_charges_e": {"Sc": 0.99, "Pt": -2.98}, "charges_of_unlike_sites_e": {"Sc1": 1.05, "Sc2": 0.97}, "mean_basin_volumes_Å3": {"Sc": 17.0, "Pt": 36.2}}, "structure": {"cell": {"a": 3.466, "b": 11.53, "c": 8.731}, "sites": [["Sc", "4c", 0, 0.0618, 0.25], ["Sc", "8f", 0, 0.3627, 0.061], ["Pt", "4c", 0, 0.7512, 0.25]], "relaxed_in": "r²SCAN", "starting_structure": "a calculated one from the Alexandria database"}, "ground_state": {"method": "r²SCAN", "program": "our DFT code", "energy_above_hull_meV_per_atom": 52, "magnetic_order": "ferromagnetic", "kind_of_order_is_decided_in_this_method": false}, "notes_on_the_results": {"notes": ["The remaining notes are on the crystal's structure and ground state.", "Another structure of this formula, one built by analogy with a form of Lu₃Pt, in space group Pnma, lies 29 meV per atom below the crystal.", "The magnetic order is undecided, since the lowest states are too close to rank with confidence. DFT often gives a metal weak moments that the real one lacks, so this one's may not be real."]}, "run_times": {"this_property": ["Our DFT code, r²SCAN single point with Bader charges (8 atoms, 600 k-points, spin-polarised): 19 s on 16 vCPUs (AMD EPYC)."]}}